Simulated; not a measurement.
{"formula": "Cr2SnTe4", "space_group": "Fd-3m", "property": "relaxed structure and formation energy", "method": {"name": "r²SCAN+rVV10", "program": "dft"}, "notes": ["A learned potential took the relaxation's first steps, and DFT finished it. No distortion of lower symmetry was looked for, except any that an order of spins or orbitals brings, so the crystal may be unstable against one.", "The values with spin–orbit coupling rest on a further run, with no atom moved and the spins started along c. All the others leave it out.", "The hull is built from a list of measured and predicted phases of these elements, in the same method. Most of those were relaxed by a learned potential and then loosely by DFT, which in a few left the potential's cell as it was.", "In our tests the cohesive energies of 22 transition metals missed by 0.4 eV per atom on average, and a compound carries its elements' errors in proportion.", "The states at the Fermi level are averaged over about 0.1 eV.", "The formation energy is relative to antiferromagnetic bcc Cr, grey Sn and trigonal Te.", "Our list of phases has no other structure of this formula, so none was compared.", "r²SCAN+rVV10 can give a metal moments that are too large, or that the real one lacks, and can choose the wrong order."], "values": {"formation_energy_eV_per_atom": -0.314, "energy_above_hull_meV_per_atom": 92, "cohesive_energy_eV_per_atom": 3.31, "band_gap_eV": 0.0, "states_at_fermi_level_per_eV_per_atom": 0.6, "unenhanced_sommerfeld_coefficient_mJ_per_K2_per_mol_of_atoms": 1.41, "density_g_per_cm3": 5.84, "volume_Å3_per_atom": 29.79, "magnetic_order": "ferromagnetic", "kind_of_order_is_decided_in_this_method": true, "net_moment_μB_per_formula_unit": 6.38, "formation_energy_with_spin_orbit_eV_per_atom": -0.307, "band_gap_with_spin_orbit_eV": 0.0, "states_at_fermi_level_with_spin_orbit_per_eV_per_atom": 0.58, "dimensions_of_bonding": 3, "is_polar": false, "nearest_neighbours_Å": {"Cr–Te": 2.78, "Sn–Te": 2.92}, "neighbours": {"Cr": "6 Te at 2.78 Å [CrTe₆ octahedron, angles 81 to 99°]", "Sn": "4 Te at 2.92 Å [SnTe₄ tetrahedron]", "Te": "3 Cr at 2.78 Å and 1 Sn at 2.92 Å"}, "lowest_mixture_of_other_formulas": [{"formula": "Cr2Te3", "space_group": "P-31c", "share_of_atoms": 0.714, "formation_energy_eV_per_atom": -0.454, "structure_is_from": "the Materials Project"}, {"formula": "SnTe", "space_group": "Fm-3m", "share_of_atoms": 0.286, "formation_energy_eV_per_atom": -0.283, "structure_is_from": "the Materials Project"}], "energy_above_that_mixture_meV_per_atom": 92}, "structure": {"origin_choice": 2, "cell": {"a": 11.86}, "sites": [["Cr", "16c", 0, 0, 0], ["Sn", "8b", 0.375, 0.375, 0.375], ["Te", "32e", 0.233, 0.233, 0.233]], "relaxed_in": "r²SCAN+rVV10", "before_relaxation": {"source": "a calculated one from the Alexandria database", "space_group": "Fd-3m", "origin_choice": 2, "cell": {"a": 11.941}, "sites": [["Cr", "16c", 0, 0, 0], ["Sn", "8b", 0.375, 0.375, 0.375], ["Te", "32e", 0.2311, 0.2311, 0.2311]]}}, "notes_on_the_results": {"notes": ["Through its 6 Te, Cr shares edges with 6 Cr, and corners with 6 Sn. Through its 4 Te, Sn shares corners with 12 Cr."], "on_the_method": {"known_error": "On compounds with a large volume per atom in our tests, it missed measured formation enthalpies by 0.06 eV per atom and volumes by 1.7% on average. Its competing phases and elements may have used any of our builds. Put on one zero, their energies agreed within 0.13 meV per atom in nine of ten, but about one magnetic run in fifty ended in another state."}}, "run_times": {"relaxation_and_ground_state": ["The learned potential PET-OMat, first guess at the structure, which DFT may not use (14 atoms): 12 s on 4 vCPUs (AMD EPYC).", "r²SCAN+rVV10 single point, 2 runs (14 atoms, spin-polarised): 24 s (3×3×3 k-mesh) and 34 s (108 k-points, light settings) on 4 vCPUs (Intel Xeon).", "r²SCAN+rVV10 single point, 8 runs (spin-polarised): from 12 s (14 atoms, 5×5×5 k-mesh, light settings) to 79 s (28 atoms, 108 k-points) on 16 vCPUs (Intel Xeon), summing to 3.7 min.", "r²SCAN+rVV10 relaxation, 2 runs (spin-polarised): 24 s (14 atoms, 5×5×5 k-mesh, 4 steps) and 51 s (28 atoms, 49 k-points, 5 steps) on 16 vCPUs (Intel Xeon).", "r²SCAN+rVV10 single point with band energies, 4 runs (14 atoms, 6×6×6 k-mesh, spin-polarised): from 15 s (bands at 15 k-points) to 27 s (bands at 12 k-points) on 16 vCPUs, summing to 84 s.", "r²SCAN+rVV10 single point with density of states (14 atoms, 4×4×4 k-mesh, 8×8×8 k-mesh for the density of states, spin-polarised): 15 s on 16 vCPUs (AMD EPYC).", "r²SCAN+rVV10+SOC single point with density of states (14 atoms, 4×4×4 k-mesh, 8×8×8 k-mesh for the density of states): 35 s on 16 vCPUs (AMD EPYC).", "Together these used 2.0 vCPU-hours."]}}